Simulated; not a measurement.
{"formula": "BaAu3GaAl", "space_group": "Cmcm", "property": "plasma frequency and Fermi velocity", "method": {"name": "r²SCAN", "program": "The DFT code and BoltzTraP2 26.3.1", "known_error": "In our tests on 28 metals, its plasma frequencies missed the measured ones by 13% in the median and were mostly too high, most of all in the magnets Fe and FeSn, at 1.7 and 2.6 times the measured."}, "notes": ["BoltzTraP2 interpolated the bands from 2160 irreducible k-points. The sums over the Fermi surface are at 300 K, without spin–orbit coupling. The plasma frequency is Drude's, unscreened. All electrons are taken to have one mean free path λ, which isn't calculated. Correlations that make electrons heavier are left out."], "structure": {"cell": {"a": 6.862, "b": 13.23, "c": 6.534}, "sites": [["Ba", "4c", 0, 0.2351, 0.25], ["Au", "4c", 0, 0.7145, 0.25], ["Au", "8e", 0.2195, 0, 0], ["Ga", "4c", 0, 0.9031, 0.25], ["Al", "4c", 0, 0.5276, 0.25]], "relaxed_in": "r²SCAN", "starting_structure": "a calculated one from the Alexandria database"}, "values": {"plasma_frequency_eV": 4.04, "rms_fermi_velocity_1e5_m_per_s": 6.16, "resistivity_times_mean_free_path_1e-16_ohm_m2": 19.9, "lowest_plasma_frequency_eV": 3.7, "highest_plasma_frequency_eV": 4.31, "resistivity_times_mean_free_path_along_best_axis_1e-16_ohm_m2": 18.5, "resistivity_times_mean_free_path_along_worst_axis_1e-16_ohm_m2": 23.5}, "ground_state": {"method": "r²SCAN", "program": "dft", "energy_above_hull_meV_per_atom": 112, "magnetic_order": "none"}, "notes_on_the_results": {"notes": ["The plasma frequency is 4.31 eV along c, 4.08 along b and 3.70 along a, with a root mean square of 4.04. On their own k-mesh, these sums have 0.41 states per eV and atom at the Fermi level.", "The resistivity times λ is 18.5 × 10⁻¹⁶ Ω m² along c, 18.6 along b and 23.5 along a, with a harmonic mean of 19.9."]}, "run_times": {"this_property": ["r²SCAN single point with band energies, 10 runs (12 atoms, 144 k-points): from 8 s (bands at 58 k-points) to 88 s (bands at 1,080 k-points) on 16 vCPUs, summing to 6.8 min.", "BoltzTraP2, band interpolation and Boltzmann transport, 5 runs (12 atoms, 6 bands): from 7 s (58 irreducible k-points) to 40 s (2,160 irreducible k-points) on 4 vCPUs (AMD EPYC), summing to 77 s.", "Together these used 1.9 vCPU-hours."]}}